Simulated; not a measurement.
{"formula": "WO2", "space_group": "P4_2/mnm", "property": "relaxed structure and ground state", "method": {"name": "PBE+U (U = 6.2 eV on W)", "program": "dft", "in_general": "The crystal is relaxed with density functional theory in a plane-wave PAW code, using PBE+U, with spin. That is PBE, a GGA functional, with Dudarev's U of 2.4 eV on V, 2.8 eV on Cr, 3.9 eV on Mn, 3.5 eV on Fe, 3.32 eV on Co, 6.2 eV on Ni, 4.38 eV on Mo and 6.2 eV on W. DFT starts from a learned potential's guess (PET-MAD or PET-OMat) where that lies near the starting structure, and from the starting structure too where the guess goes far. A few collinear magnetic orders are tried wherever a moment survives, and the relaxation keeps the starting symmetry unless such an order, or an order of the orbitals, lowers it. All this is at 0 K, for perfectly ordered crystals, without zero-point energy, spin–orbit coupling or long-range dispersion forces. Each U acts on the metal's d orbitals, made orthogonal to its neighbours' orbitals. The values are those that Wang et al. use (2021, Sci. Rep. 11, 15496), but we refitted V's, Cr's and Fe's to measured enthalpies, since theirs act on other orbitals and are too strong on these. With a U the d electrons can settle in several states. So where a magnetic ion's electrons have a choice of orbitals, or a magnet has little or no gap, the DFT code searches for the lowest state within the cell. Where its orbitals have less symmetry than the crystal, the atoms are free to follow.", "caveats": ["The reference energies of O₂, F₂, Cl₂ and each metal with a U, and most values of U, were fitted to measured formation enthalpies, which may have included this crystal's."]}, "caution": "Some of these results are doubtful; see the notes after them.", "values": {"volume_Å3_per_atom": 12.14, "density_g_per_cm3": 9.84, "formation_energy_eV_per_atom": -2.237, "band_gap_eV": 0.62, "least_direct_gap_eV": 1.28, "magnetic_order": "ferromagnetic", "net_spin_moment_μB_per_formula_unit": 2.0, "largest_atomic_spin_moment_μB": 1.04}, "structure": {"cell": {"a": 4.724, "c": 3.265}, "sites": [["W", "2a", 0, 0, 0], ["O", "4f", 0.3021, 0.3021, 0]], "relaxed_in": "PBE+U (U = 6.2 eV on W)", "starting_structure": "a guess that was made from an entry of the Crystallography Open Database, and that a learned potential may have relaxed", "before_relaxation": {"space_group": "P2_1/c", "cell": {"a": 5.564, "b": 4.899, "c": 5.664, "beta": 120.44}, "sites": [["W", "4e", 0.2309, 0.0088, 0.2162], ["O", "4e", 0.1138, 0.7212, 0.3793], ["O", "4e", 0.3901, 0.1981, 0.5916]]}}, "notes_on_the_results": {"notes": ["Relaxed WO₂: space group P4_2/mnm, 6 atoms in the primitive cell, 12.14 Å³ per atom, 9.84 g/cm³", "The crystal began in space group P2_1/c with 12 atoms in the primitive cell, and ended within 0.03 Å of this higher symmetry.", "Neighbours: W has 6 O (2 at 2.02 and 4 at 2.10 Å) [WO₆ octahedron, angles 78 to 102°]. O has 3 W (1 at 2.02 and 2 at 2.10 Å). The shortest W–W distance is 3.27 Å.", "DFT ends in this structure from a learned potential's guess, which lay near the starting structure.", "Formation energy: −2.237 eV per atom, from W's fitted energy and O₂'s fitted energy.", "Magnetism: ferromagnetic, with a net moment of 2.00 μB per formula unit (μ₀M = 0.640 T). The moments within atomic spheres, whose radii are about 0.4 of each atom's shortest bond and so grow with it, are W 1.04 μB.", "This is the lowest state found from 26 collinear starts. On one structure close to the final one, rougher runs with fewer k-points give the states these energies in meV per W, by the share of W–W pairs that are opposed: parallel, 0; all at 3.21 Å, none at 3.26 Å, 1/4 at 3.73 Å and all at 5.89 Å, +6.7; half at 3.21 Å, half at 3.26 Å, 1/4 at 3.73 Å and 2/3 at 5.89 Å, +15.1; none at 3.21 Å, all at 3.26 Å, 1/4 at 3.73 Å and 2/3 at 5.89 Å, +21. With each relaxed and with the full k-points, the best other state (all at 3.21 Å, all at 3.26 Å, half at 3.73 Å and 2/3 at 5.89 Å) lies 30 meV per W higher. The list leaves out further states, from +27 up.", "Occupations of the d shells' natural orbitals, out of 1 for each spin, with U = 6.2 eV on W: W, majority 0.99, 0.96, 0.35, 0.33, 0.29 and minority 0.29, 0.27, 0.14, 0.12, 0.08.", "These electrons may settle in several states, and this is the lowest that a search found in this cell.", "Band gap (PBE+U): 0.62 eV, indirect, from Z to a point near k = (0, 0, 0.12). Both edges belong to the majority spin. The least direct gap within one spin is 1.28 eV, at a point near k = (0, 0, 0.37). Here k is in the reciprocal axes of the conventional cell."]}, "run_times": {"this_calculation": ["The learned potential PET-MAD, first guess at the structure, which DFT may not use (12 atoms): 10 s on 4 vCPUs (Intel Xeon).", "PBE+U single point, 36 runs: from 3 s (12 atoms, 36 k-points, spin-polarised, light settings) to 15 s (12 atoms, 256 k-points, spin-polarised) on 4 vCPUs, summing to 5.5 min.", "PBE+U single point, 5 runs (spin-polarised): from 5 s (24 atoms, 60 k-points, light settings) to 28 s (24 atoms, 160 k-points) on 16 vCPUs, summing to 69 s.", "PBE+U search for the lowest filling of the orbitals, 2 runs (12 atoms, 3×3×3 k-mesh, spin-polarised, light settings): 3 s to 2.1 min each on 4 vCPUs.", "PBE+U relaxation, 9 runs (12 atoms, 64 k-points, spin-polarised): from 14 s (9 steps) to 36 s (16 steps) on 4 vCPUs (AMD EPYC), summing to 4.0 min.", "PBE+U relaxation, 9 runs (spin-polarised): from 8 s (12 atoms, 120 k-points, 7 steps) to 40 s (24 atoms, 36 k-points, 18 steps) on 16 vCPUs, summing to 2.8 min.", "PBE+U single point (12 atoms, 120 k-points, spin-polarised, light settings): 21 s on 4 vCPUs (AMD EPYC).", "PBE+U single point with band energies, 2 runs (6 atoms, 504 k-points, spin-polarised): 5 s (bands at 35 k-points) and 8 s (bands at 268 k-points) on 4 vCPUs (AMD EPYC).", "Together these used 1.9 vCPU-hours."]}}